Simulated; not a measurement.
{"formula": "Nb3Fe8In", "space_group": "P3m1", "property": "electric field gradients and quadrupole couplings", "method": {"name": "r²SCAN", "program": "dft", "known_error": "In our tests on 74 crystals, none a known magnet or with a U, 83 quadrupole couplings lay typically 10% from the measured ones, but small ones can be far off, and in four salts with nearly degenerate d orbitals Fe's Mössbauer splittings were mostly 1.6 to 3 times too large."}, "notes": ["The gradients are for atoms at rest. Vzz is the tensor's principal value of largest size. A coupling is the size of eQVzz/h, for the isotope's tabulated quadrupole moment Q (Stone, IAEA, INDC(NDS)-0833, 2021). A site's number counts its element's sites in the structure's order.", "Spin–orbit coupling is left out, which can move the gradients at and beside In. In our tests it moved some heavy elements' by next to nothing, and Bi's in Bi₂Se₃ by over half.", "The gradients are those of the magnetic state, whose order, uneven filling of the orbitals or slight distortion can give a site a gradient or an asymmetry that the structure's symmetry forbids. Where it makes a site's atoms differ, the largest is given. An NQR line leaves out the hyperfine field of that order, which would split it.", "The remaining notes are on the crystal's structure and ground state.", "r²SCAN puts the magnetic metals Cr, Fe and Co too low in energy beside many of their compounds, so one that has been made can seem unstable, most of all where that element is among its competing phases.", "r²SCAN can give a metal moments that are too large, or that the real one lacks, and can choose the wrong order."], "structure": {"cell": {"a": 4.903, "c": 7.975}, "sites": [["Nb", "1a", 0, 0, 0], ["Nb", "1a", 0, 0, 0.3797], ["Nb", "1b", "1/3", "2/3", 0.4935], ["Fe", "1c", "2/3", "1/3", 0.4366], ["Fe", "1c", "2/3", "1/3", 0.9362], ["Fe", "3d", 0.498, 0.502, 0.19], ["Fe", "3d", 0.8347, 0.1653, 0.6838], ["In", "1b", "1/3", "2/3", 0.8741]], "relaxed_in": "r²SCAN", "starting_structure": "a calculated one from the Alexandria database"}, "values": {"sites": {"Nb1": {"Vzz_1e21_V_per_m2": -2.89, "asymmetry": 0.0, "isotope": "93Nb", "quadrupole_coupling_size_MHz": 22.4, "highest_NQR_line_MHz": 3.73}, "Nb2": {"Vzz_1e21_V_per_m2": 0.21, "asymmetry": 0.0, "isotope": "93Nb", "quadrupole_coupling_size_MHz": 1.65, "highest_NQR_line_MHz": 0.274}, "Nb3": {"Vzz_1e21_V_per_m2": 2.13, "asymmetry": 0.0, "isotope": "93Nb", "quadrupole_coupling_size_MHz": 16.5, "highest_NQR_line_MHz": 2.75}, "Fe1": {"Vzz_1e21_V_per_m2": -6.05, "asymmetry": 0.0}, "Fe2": {"Vzz_1e21_V_per_m2": -8.62, "asymmetry": 0.0}, "Fe3": {"Vzz_1e21_V_per_m2": -5.17, "asymmetry": 0.21}, "Fe4": {"Vzz_1e21_V_per_m2": -6.51, "asymmetry": 0.48}, "In": {"Vzz_1e21_V_per_m2": 1.52, "asymmetry": 0.0, "Vzz_axis": "along c (towards a neighbouring Nb)", "isotope": "115In", "quadrupole_coupling_size_MHz": 28.4, "highest_NQR_line_MHz": 4.74}}}, "ground_state": {"method": "r²SCAN", "program": "dft", "energy_above_hull_meV_per_atom": 25, "magnetic_order": "ferrimagnetic"}, "notes_on_the_results": {"notes": ["By Löwdin's projections, In's p orbital along the axis of Vzz holds 0.94 electrons, and the two across it 0.95 each on average. These counts move charge from anions to cations, so they compare only between sites with like neighbours, and to about 0.03 electron. In our tests an imbalance of under 0.2 electron followed the gradient poorly.", "At Nb1, Nb2, Nb3, Fe1, Fe2, Fe3 and Fe4, a coarser mesh of k-points may change the gradient by up to a quarter, or by 0.04 × 10²¹ V/m² where it is small."]}, "run_times": {"this_property": ["r²SCAN single point with electric field gradients, 2 runs (12 atoms, spin-polarised): 55 s (700 k-points) and 1.7 min (1,352 k-points) on 16 vCPUs (AMD EPYC).", "r²SCAN single point (12 atoms, 800 k-points, spin-polarised): 96 s on 16 vCPUs (AMD EPYC).", "Together these used 68 vCPU-minutes."]}}